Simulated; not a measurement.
{"material": "β-Al₁.₅Ga₀.₅O₃/β-AlIn₀.₂₅Ga₀.₇₅O₃ on β-AlIn₀.₂₅Ga₀.₇₅O₃(010)", "family": "junctions of β-Ga₂O₃'s alloys", "design": {"substrate": "beta-AlIn0.25Ga0.75O3", "face": "010", "first": "beta-Al1.5Ga0.5O3", "second": "beta-AlIn0.25Ga0.75O3"}, "junction": "β-Al₁.₅Ga₀.₅O₃/β-AlIn₀.₂₅Ga₀.₇₅O₃ on β-AlIn₀.₂₅Ga₀.₇₅O₃(010)", "structure": "β-gallia", "substrate": "β-AlIn₀.₂₅Ga₀.₇₅O₃", "face": "(010)", "method": {"program": "dft", "version": "0.2.0 for most permittivities and relaxations of superlattices", "settings": "PAW at 520 eV. Each layer is relaxed in r²SCAN as a strained bulk crystal. Its band edges are those of a dielectric-dependent hybrid, which is PBE0 with its share of exact exchange set once to the inverse of the layer's electronic permittivity in r²SCAN. r²SCAN adds the shifts from a finer k-mesh and from spin–orbit coupling. The potentials at the atoms of an r²SCAN superlattice line up the two layers, whose middles are held while the interfaces relax, and the barriers are the mean of its two interfaces'."}, "check_against_measurements": {"summary": "The barrier for electrons was compared with 10 measured junctions of β-(Al,Ga)₂O₃ on β-Ga₂O₃ (Bhuiyan et al., 2020, 2021 and 2023; Wakabayashi et al., 2018), each a valence offset from photoemission plus measured gaps, with up to 52% Al, which was rounded to eighths. Its mean error was 0.07 eV in a value and 0.12 eV in a change between two junctions, but nine of the ten come from one laboratory and are uncertain by 0.15 to 0.2 eV, and four are on (100), which isn't offered here since its calculated value depends by up to 0.2 eV on where the alloy's cell is cut. The barrier for holes, on which the type of alignment rests, failed its check, and the face's effect, alloys with In or more Al, other substrates and the gaps are unchecked.", "properties": {"barrier for electrons": {"bar": "met", "least_change_taken_as_resolved": "0.2 eV"}}, "failed": {"barrier for holes": "an error in a change of 0.133 eV, against a bar of 0.06 and 0.125 for predicting no change"}}, "warnings": "An alloy is one small ordered cell, the interfaces are undoped, and the atoms don't vibrate. Whether a layer could be grown, or would relax its strain, separate or take another structure, is untested.", "definitions": "The barrier for electrons is the second layer's conduction edge less the first's, and that for holes is the first's valence edge less the second's. Of the four methods, the last is the result, and the only one that the check against measurements speaks of. The substrate only sets the lattice in the plane. Strain is positive under tension, against a lattice that in an alloy is interpolated linearly between calculated ones.", "barriers_from_the_first_layer_into_the_second_eV": {"r²SCAN": {"electrons": -0.797, "holes": 0.114}, "HSE06": {"electrons": -0.789, "holes": 0.088}, "dielectric-dependent hybrid": {"electrons": -0.875, "holes": -0.065}, "that hybrid with spin–orbit coupling": {"electrons": -0.875, "holes": -0.065}}, "calculated_alignment": "between straddling and staggered, as one barrier is under 0.1 eV", "layers": [{"material": "β-Al₁.₅Ga₀.₅O₃", "is_an_ordered_model_of_an_alloy": true, "strains_along_the_cell_vectors_in_the_plane_percent": [1.76, 2.47], "principal_strains_in_the_plane_percent": [1.62, 2.85], "strain_along_the_growth_percent": -1.41, "mean_bonds_A": {"Al–O": 1.946, "Al–O in tetrahedra": 1.786, "Ga–O in tetrahedra": 1.853}, "electronic_permittivity_r2scan": 3.18, "share_of_exact_exchange": 0.315, "orbitals_of_the_edges_r2scan": {"valence": {"O 2p": 0.979, "Al 3p": 0.011}, "conduction": {"O 2s": 0.287, "O 2p": 0.089, "Al 3s": 0.258, "Al 3p": 0.016, "Ga 4s": 0.337, "Ga 4p": 0.011}}, "gap_eV": {"r²SCAN": 4.18, "HSE06": 5.306, "dielectric-dependent hybrid": 6.735, "that hybrid with spin–orbit coupling": 6.736}, "structure_before_relaxing_A": {"symbols": ["O", "O", "O", "O", "O", "O", "O", "O", "O", "O", "O", "O", "Al", "Al", "Al", "Al", "Al", "Al", "Ga", "Ga"], "cell": [[5.767, 0.0, 0.0], [-2.839253, 11.878384, 0.0], [0.0, 0.0, 2.903259]], "positions": [[0.165893, 1.959933, 0.0], [2.75563, 2.05496, 0.0], [0.07385, 5.891679, 0.0], [2.853898, 5.986706, 0.0], [0.172117, 9.823424, 0.0], [2.761854, 9.918451, 0.0], [4.273524, 0.047514, 1.45163], [1.591743, 3.884232, 1.45163], [4.18148, 3.979259, 1.45163], [-1.253733, 7.899126, 1.45163], [1.336004, 7.994153, 1.45163], [-1.345777, 11.830871, 1.45163], [2.990816, 4.038651, 0.0], [-0.063069, 7.839734, 0.0], [1.356558, 1.900541, 1.45163], [1.57119, 9.977843, 1.45163], [4.329232, 1.069055, 0.0], [-1.401485, 10.80933, 0.0], [0.018141, 4.870138, 1.45163], [2.909606, 7.008247, 1.45163]]}, "structure_after_relaxing_A": {"symbols": ["O", "O", "O", "O", "O", "O", "O", "O", "O", "O", "O", "O", "Al", "Al", "Al", "Al", "Al", "Al", "Ga", "Ga"], "cell": [[5.767, 0.0, 0.0], [-2.839253, 11.878384, 0.0], [0.0, 0.0, 2.900408]], "positions": [[0.182414, 1.847876, -0.0], [2.781167, 2.028952, 0.0], [0.081607, 5.972955, -0.0], [2.84614, 5.905429, 0.0], [0.14658, 9.849432, 0.0], [2.745333, 10.030509, 0.0], [4.266384, 0.071415, 1.450204], [1.590037, 3.812059, 1.450204], [4.144733, 3.980909, 1.450204], [-1.216986, 7.897476, 1.450204], [1.337711, 8.066325, 1.450204], [-1.338637, 11.806969, 1.450204], [2.949597, 4.008168, -0.0], [-0.021849, 7.870216, 0.0], [1.386415, 1.827889, 1.450204], [1.541332, 10.050495, 1.450204], [4.341308, 1.071218, 0.0], [-1.41356, 10.807166, -0.0], [0.00678, 4.854075, 1.450204], [2.920967, 7.024309, 1.450204]]}}, {"material": "β-AlIn₀.₂₅Ga₀.₇₅O₃", "is_an_ordered_model_of_an_alloy": true, "strains_along_the_cell_vectors_in_the_plane_percent": [0.0, 0.0], "principal_strains_in_the_plane_percent": [0.0, 0.0], "strain_along_the_growth_percent": -0.3, "mean_bonds_A": {"In–O": 2.127, "Al–O": 1.948, "Ga–O in tetrahedra": 1.837, "Al–O in tetrahedra": 1.793}, "electronic_permittivity_r2scan": 3.39, "share_of_exact_exchange": 0.295, "orbitals_of_the_edges_r2scan": {"valence": {"O 2p": 0.98, "Al 3p": 0.007}, "conduction": {"O 2s": 0.287, "O 2p": 0.093, "In 5s": 0.165, "Al 3s": 0.136, "Al 3p": 0.008, "Ga 4s": 0.297, "Ga 4p": 0.012}}, "gap_eV": {"r²SCAN": 3.497, "HSE06": 4.606, "dielectric-dependent hybrid": 5.796, "that hybrid with spin–orbit coupling": 5.796}, "structure_before_relaxing_A": {"symbols": ["O", "O", "O", "O", "O", "O", "O", "O", "O", "O", "O", "O", "In", "Al", "Al", "Al", "Ga", "Al", "Ga", "Ga"], "cell": [[5.767, 0.0, 0.0], [-2.839253, 11.878384, 0.0], [0.0, 0.0, 3.021]], "positions": [[0.165893, 1.959933, 0.0], [2.75563, 2.05496, 0.0], [0.07385, 5.891679, 0.0], [2.853898, 5.986706, 0.0], [0.172117, 9.823424, 0.0], [2.761854, 9.918451, 0.0], [4.273524, 0.047514, 1.5105], [1.591743, 3.884232, 1.5105], [4.18148, 3.979259, 1.5105], [-1.253733, 7.899126, 1.5105], [1.336004, 7.994153, 1.5105], [-1.345777, 11.830871, 1.5105], [2.990816, 4.038651, 0.0], [-0.063069, 7.839734, 0.0], [1.356558, 1.900541, 1.5105], [1.57119, 9.977843, 1.5105], [4.329232, 1.069055, 0.0], [-1.401485, 10.80933, 0.0], [0.018141, 4.870138, 1.5105], [2.909606, 7.008247, 1.5105]]}, "structure_after_relaxing_A": {"symbols": ["O", "O", "O", "O", "O", "O", "O", "O", "O", "O", "O", "O", "In", "Al", "Al", "Al", "Ga", "Al", "Ga", "Ga"], "cell": [[5.767, 0.0, 0.0], [-2.839253, 11.878384, 0.0], [0.0, 0.0, 3.011911]], "positions": [[0.17774, 1.760923, 0.0], [2.657158, 1.869027, 0.0], [0.135324, 6.05225, 0.0], [2.897963, 6.174111, 0.0], [0.14248, 9.848016, 0.0], [2.740309, 9.961091, 0.0], [4.241744, -0.058562, 1.505956], [1.449574, 3.752887, 1.505956], [4.366775, 3.938039, 1.505956], [-1.149983, 7.970535, 1.505956], [1.329035, 8.120868, 1.505956], [-1.397208, 11.716723, 1.505956], [2.956943, 4.051447, 0.0], [-0.007329, 7.940137, 0.0], [1.304517, 1.725999, 1.505956], [1.546488, 10.00626, 1.505956], [4.294578, 0.975095, 0.0], [-1.430703, 10.770304, 0.0], [0.063446, 4.992491, 1.505956], [2.958625, 7.216202, 1.505956]]}}], "superlattice": {"thicknesses_A": {"β-Al₁.₅Ga₀.₅O₃": 10.2, "β-AlIn₀.₂₅Ga₀.₇₅O₃": 10.5}, "atoms_held": [2, 5, 9, 12, 16, 19, 22, 25, 29, 32, 36, 39, 44, 47, 50, 53, 58, 61, 64, 67, 71, 74, 78, 81, 85, 88, 93, 96, 100, 103, 107, 110, 113, 116, 121, 124, 127, 130, 135, 138], "structure_before_relaxing_A": {"symbols": ["O", "O", "O", "O", "O", "O", "O", "O", "O", "O", "O", "O", "O", "O", "O", "O", "O", "O", "O", "O", "O", "O", "O", "O", "O", "O", "O", "O", "O", "O", "O", "O", "O", "O", "O", "O", "O", "O", "O", "O", "O", "O", "Al", "Al", "Al", "Al", "Al", "Al", "Al", "Al", "Al", "Al", "Al", "Al", "Al", "Al", "Al", "Al", "Al", "Al", "Al", "Al", "Al", "Ga", "Ga", "Ga", "Ga", "Ga", "Ga", "Ga", "O", "O", "O", "O", "O", "O", "O", "O", "O", "O", "O", "O", "O", "O", "O", "O", "O", "O", "O", "O", "O", "O", "O", "O", "O", "O", "O", "O", "O", "O", "O", "O", "O", "O", "O", "O", "O", "O", "O", "O", "O", "O", "In", "In", "In", "Al", "Al", "Al", "Al", "Al", "Al", "Al", "Al", "Al", "Al", "Al", "Ga", "Ga", "Ga", "Al", "Al", "Al", "Al", "Ga", "Ga", "Ga", "Ga", "Ga", "Ga", "Ga"], "cell": [[5.767, 0.0, 0.0], [-2.839253, 11.878384, 0.0], [0.0, 0.0, 20.693117]], "positions": [[0.182414, 1.847876, 0.0], [0.182414, 1.847876, 2.900408], [0.182414, 1.847876, 5.800816], [0.182414, 1.847876, 8.701224], [2.781167, 2.028952, 2.900408], [2.781167, 2.028952, 5.800816], [2.781167, 2.028952, 8.701224], [0.081607, 5.972955, 0.0], [0.081607, 5.972955, 2.900408], [0.081607, 5.972955, 5.800816], [0.081607, 5.972955, 8.701224], [2.84614, 5.905429, 2.900408], [2.84614, 5.905429, 5.800816], [2.84614, 5.905429, 8.701224], [0.14658, 9.849432, 0.0], [0.14658, 9.849432, 2.900408], [0.14658, 9.849432, 5.800816], [0.14658, 9.849432, 8.701224], [2.745333, 10.030509, 2.900408], [2.745333, 10.030509, 5.800816], [2.745333, 10.030509, 8.701224], [4.266384, 0.071415, 1.450204], [4.266384, 0.071415, 4.350612], [4.266384, 0.071415, 7.25102], [1.590037, 3.812059, 1.450204], [1.590037, 3.812059, 4.350612], [1.590037, 3.812059, 7.25102], [1.590037, 3.812059, 10.151428], [4.144733, 3.980909, 1.450204], [4.144733, 3.980909, 4.350612], [4.144733, 3.980909, 7.25102], [-1.216986, 7.897476, 1.450204], [-1.216986, 7.897476, 4.350612], [-1.216986, 7.897476, 7.25102], [-1.216986, 7.897476, 10.151428], [1.337711, 8.066325, 1.450204], [1.337711, 8.066325, 4.350612], [1.337711, 8.066325, 7.25102], [-1.338637, 11.806969, 1.450204], [-1.338637, 11.806969, 4.350612], [-1.338637, 11.806969, 7.25102], [-1.338637, 11.806969, 10.151428], [2.949597, 4.008168, 0.0], [2.949597, 4.008168, 2.900408], [2.949597, 4.008168, 5.800816], [2.949597, 4.008168, 8.701224], [-0.021849, 7.870216, 2.900408], [-0.021849, 7.870216, 5.800816], [-0.021849, 7.870216, 8.701224], [1.386415, 1.827889, 1.450204], [1.386415, 1.827889, 4.350612], [1.386415, 1.827889, 7.25102], [1.541332, 10.050495, 1.450204], [1.541332, 10.050495, 4.350612], [1.541332, 10.050495, 7.25102], [1.541332, 10.050495, 10.151428], [4.341308, 1.071218, 0.0], [4.341308, 1.071218, 2.900408], [4.341308, 1.071218, 5.800816], [4.341308, 1.071218, 8.701224], [-1.41356, 10.807166, 2.900408], [-1.41356, 10.807166, 5.800816], [-1.41356, 10.807166, 8.701224], [0.00678, 4.854075, 1.450204], [0.00678, 4.854075, 4.350612], [0.00678, 4.854075, 7.25102], [2.920967, 7.024309, 1.450204], [2.920967, 7.024309, 4.350612], [2.920967, 7.024309, 7.25102], [2.920967, 7.024309, 10.151428], [0.17774, 1.760923, 11.657383], [0.17774, 1.760923, 14.669294], [0.17774, 1.760923, 17.681205], [2.657158, 1.869027, 11.657383], [2.657158, 1.869027, 14.669294], [2.657158, 1.869027, 17.681205], [2.657158, 1.869027, -0.0], [0.135324, 6.05225, 11.657383], [0.135324, 6.05225, 14.669294], [0.135324, 6.05225, 17.681205], [2.897963, 6.174111, 11.657383], [2.897963, 6.174111, 14.669294], [2.897963, 6.174111, 17.681205], [2.897963, 6.174111, -0.0], [0.14248, 9.848016, 11.657383], [0.14248, 9.848016, 14.669294], [0.14248, 9.848016, 17.681205], [2.740309, 9.961091, 11.657383], [2.740309, 9.961091, 14.669294], [2.740309, 9.961091, 17.681205], [2.740309, 9.961091, -0.0], [1.402491, 11.819822, 10.151428], [1.402491, 11.819822, 13.163339], [1.402491, 11.819822, 16.17525], [1.402491, 11.819822, 19.187161], [1.449574, 3.752887, 13.163339], [1.449574, 3.752887, 16.17525], [1.449574, 3.752887, 19.187161], [4.366775, 3.938039, 10.151428], [4.366775, 3.938039, 13.163339], [4.366775, 3.938039, 16.17525], [4.366775, 3.938039, 19.187161], [-1.149983, 7.970535, 13.163339], [-1.149983, 7.970535, 16.17525], [-1.149983, 7.970535, 19.187161], [1.329035, 8.120868, 10.151428], [1.329035, 8.120868, 13.163339], [1.329035, 8.120868, 16.17525], [1.329035, 8.120868, 19.187161], [-1.397208, 11.716723, 13.163339], [-1.397208, 11.716723, 16.17525], [-1.397208, 11.716723, 19.187161], [2.956943, 4.051447, 11.657383], [2.956943, 4.051447, 14.669294], [2.956943, 4.051447, 17.681205], [-0.007329, 7.940137, 11.657383], [-0.007329, 7.940137, 14.669294], [-0.007329, 7.940137, 17.681205], [-0.007329, 7.940137, -0.0], [1.304517, 1.725999, 10.151428], [1.304517, 1.725999, 13.163339], [1.304517, 1.725999, 16.17525], [1.304517, 1.725999, 19.187161], [1.546488, 10.00626, 13.163339], [1.546488, 10.00626, 16.17525], [1.546488, 10.00626, 19.187161], [4.294578, 0.975095, 11.657383], [4.294578, 0.975095, 14.669294], [4.294578, 0.975095, 17.681205], [-1.430703, 10.770304, 11.657383], [-1.430703, 10.770304, 14.669294], [-1.430703, 10.770304, 17.681205], [-1.430703, 10.770304, -0.0], [0.063446, 4.992491, 10.151428], [0.063446, 4.992491, 13.163339], [0.063446, 4.992491, 16.17525], [0.063446, 4.992491, 19.187161], [2.958625, 7.216202, 13.163339], [2.958625, 7.216202, 16.17525], [2.958625, 7.216202, 19.187161]]}, "structure_after_relaxing_A": {"symbols": ["O", "O", "O", "O", "O", "O", "O", "O", "O", "O", "O", "O", "O", "O", "O", "O", "O", "O", "O", "O", "O", "O", "O", "O", "O", "O", "O", "O", "O", "O", "O", "O", "O", "O", "O", "O", "O", "O", "O", "O", "O", "O", "Al", "Al", "Al", "Al", "Al", "Al", "Al", "Al", "Al", "Al", "Al", "Al", "Al", "Al", "Al", "Al", "Al", "Al", "Al", "Al", "Al", "Ga", "Ga", "Ga", "Ga", "Ga", "Ga", "Ga", "O", "O", "O", "O", "O", "O", "O", "O", "O", "O", "O", "O", "O", "O", "O", "O", "O", "O", "O", "O", "O", "O", "O", "O", "O", "O", "O", "O", "O", "O", "O", "O", "O", "O", "O", "O", "O", "O", "O", "O", "O", "O", "In", "In", "In", "Al", "Al", "Al", "Al", "Al", "Al", "Al", "Al", "Al", "Al", "Al", "Ga", "Ga", "Ga", "Al", "Al", "Al", "Al", "Ga", "Ga", "Ga", "Ga", "Ga", "Ga", "Ga"], "cell": [[5.767, 0.0, 0.0], [-2.839253, 11.878384, 0.0], [0.0, 0.0, 20.693117]], "positions": [[0.178525, 1.7835, -0.035547], [0.185654, 1.833159, 2.884084], [0.182414, 1.847876, 5.800816], [0.180721, 1.790482, 8.708736], [2.781549, 2.02391, 2.887484], [2.781167, 2.028952, 5.800816], [2.778559, 2.004813, 8.70581], [0.098532, 6.013512, -0.015651], [0.078573, 5.972383, 2.893218], [0.081607, 5.972955, 5.800816], [0.10309, 6.018631, 8.6921], [2.838441, 5.911754, 2.888189], [2.84614, 5.905429, 5.800816], [2.852975, 5.931176, 8.742143], [0.137884, 9.837447, -0.027369], [0.14204, 9.844454, 2.892004], [0.14658, 9.849432, 5.800816], [0.142924, 9.842131, 8.701568], [2.742067, 10.032732, 2.890195], [2.745333, 10.030509, 5.800816], [2.74565, 9.997982, 8.715335], [4.261677, 0.056538, 1.43762], [4.266384, 0.071415, 4.350612], [4.265515, 0.060555, 7.243415], [1.58333, 3.810497, 1.441214], [1.590037, 3.812059, 4.350612], [1.589691, 3.813923, 7.241602], [1.53087, 3.781925, 10.031436], [4.137439, 3.998834, 1.465495], [4.144733, 3.980909, 4.350612], [4.146394, 3.992597, 7.221404], [-1.223023, 7.895065, 1.429719], [-1.216986, 7.897476, 4.350612], [-1.220973, 7.900244, 7.253108], [-1.186951, 7.933119, 10.179337], [1.336289, 8.070147, 1.431755], [1.337711, 8.066325, 4.350612], [1.339406, 8.069706, 7.25075], [-1.341089, 11.78519, 1.416237], [-1.338637, 11.806969, 4.350612], [-1.340645, 11.790075, 7.265036], [-1.368587, 11.758137, 10.199481], [2.9451, 4.001111, 0.029055], [2.946486, 4.00839, 2.907064], [2.949597, 4.008168, 5.800816], [2.947808, 4.002071, 8.647576], [-0.027749, 7.872437, 2.890283], [-0.021849, 7.870216, 5.800816], [-0.020772, 7.897864, 8.703173], [1.381349, 1.805399, 1.423372], [1.386415, 1.827889, 4.350612], [1.383325, 1.806168, 7.259301], [1.542769, 10.040689, 1.428775], [1.541332, 10.050495, 4.350612], [1.543267, 10.044968, 7.254479], [1.542924, 10.023884, 10.182774], [4.327561, 1.040602, -0.025638], [4.340694, 1.059449, 2.889365], [4.341308, 1.071218, 5.800816], [4.331193, 1.047158, 8.70074], [-1.415066, 10.808048, 2.887244], [-1.41356, 10.807166, 5.800816], [-1.420437, 10.788367, 8.723113], [0.002009, 4.870245, 1.427756], [0.00678, 4.854075, 4.350612], [0.006991, 4.867803, 7.260029], [2.914793, 7.018253, 1.423549], [2.920967, 7.024309, 4.350612], [2.919088, 7.022066, 7.258818], [2.93716, 7.114834, 10.159892], [0.183216, 1.814143, 11.661632], [0.17774, 1.760923, 14.669294], [0.177994, 1.801388, 17.68893], [2.668829, 1.884033, 11.671532], [2.657158, 1.869027, 14.669294], [2.665749, 1.877676, 17.673865], [2.776936, 2.003869, -0.031964], [0.106353, 6.001392, 11.645408], [0.135324, 6.05225, 14.669294], [0.10247, 6.002024, 17.711455], [2.878322, 6.147643, 11.702699], [2.897963, 6.174111, 14.669294], [2.876158, 6.143589, 17.64869], [2.846549, 5.931025, -0.065735], [0.143044, 9.84779, 11.654506], [0.14248, 9.848016, 14.669294], [0.138209, 9.84255, 17.700372], [2.736785, 9.991197, 11.671608], [2.740309, 9.961091, 14.669294], [2.72963, 9.992852, 17.682782], [2.741179, 9.999156, -0.040206], [1.413289, 11.878292, 10.114557], [1.403143, 11.826132, 13.157826], [1.402491, 11.819822, 16.17525], [1.407475, 11.875519, 19.245617], [1.464857, 3.753854, 13.147619], [1.449574, 3.752887, 16.17525], [1.527238, 3.777098, 19.320455], [4.255388, 3.961245, 9.969059], [4.36349, 3.927584, 13.14515], [4.366775, 3.938039, 16.17525], [4.243901, 3.967668, 19.384191], [-1.147733, 7.969112, 13.164258], [-1.149983, 7.970535, 16.17525], [-1.190517, 7.925953, 19.181245], [1.332975, 8.094261, 10.178497], [1.326048, 8.119622, 13.162772], [1.329035, 8.120868, 16.17525], [1.331136, 8.090969, 19.181445], [-1.394985, 11.730151, 13.175075], [-1.397208, 11.716723, 16.17525], [-1.371746, 11.753964, 19.161539], [2.978518, 4.04919, 11.609069], [2.956943, 4.051447, 14.669294], [2.976245, 4.039123, 17.728563], [-0.012419, 7.912618, 11.657315], [-0.007329, 7.940137, 14.669294], [-0.017806, 7.913143, 17.696878], [-0.026329, 7.894327, -0.027058], [1.347354, 1.771596, 10.173348], [1.314112, 1.745982, 13.171061], [1.304517, 1.725999, 16.17525], [1.340706, 1.769899, 19.187409], [1.54412, 10.008173, 13.1658], [1.546488, 10.00626, 16.17525], [1.540236, 10.019093, 19.180298], [4.312682, 0.986638, 11.655138], [4.294578, 0.975095, 14.669294], [4.307159, 0.969045, 17.693509], [-1.425176, 10.781271, 11.679498], [-1.430703, 10.770304, 14.669294], [-1.429382, 10.776515, 17.678302], [-1.423464, 10.788923, -0.047757], [0.040523, 4.915186, 10.146382], [0.067707, 4.976635, 13.17137], [0.063446, 4.992491, 16.17525], [0.036394, 4.914495, 19.216736], [2.958541, 7.219125, 13.173976], [2.958625, 7.216202, 16.17525], [2.933194, 7.104153, 19.200233]]}}, "run_times": ["r²SCAN relaxation of a strained layer in the DFT code, 2 runs (20 atoms): 19 to 58 s each on 16 vCPUs (AMD EPYC, Intel Xeon).", "r²SCAN bands and permittivity of a strained layer in the DFT code, 2 runs (20 atoms): 52 to 128 s each on 16 vCPUs (AMD EPYC, Intel Xeon).", "r²SCAN, HSE06, dielectric-dependent hybrid and spin–orbit levels of a strained layer in the DFT code, 2 runs (20 atoms): 65 to 66 s each on 16 vCPUs (AMD EPYC, Intel Xeon).", "r²SCAN relaxation of the superlattice (140 atoms): 77 s on 16 vCPUs (AMD EPYC)."]}